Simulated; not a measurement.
{"formula": "YAgAl3", "space_group": "I-4m2", "property": "orbital make-up of the electronic states", "method": {"name": "r²SCAN, with Löwdin's projections of the states", "program": "our DFT code", "known_error": "In our tests on 61 crystals, our DFT code and VASP agreed within 0.05 eV on a centre and 1 point on a share nine times in ten, but another choice of orbitals often changes a share by 10 to 60% of itself, and typically moves a centre by 0.1 eV, or by 0.3 for an early metal's d and 0.7 for a metal's p."}, "notes": ["Our DFT code projects the states on free atoms' orbitals, made orthogonal by Löwdin's method, and our own script averages over energy, so counts and shares are approximate.", "A shell's centre is the mean energy of the middle 80% of its filled states, over all its element's atoms, and its marks are the means around their 10% and 90% points. Its count includes its share of the bonds, so a formally empty shell has one too.", "Energies are from the Fermi level, and states are counted down to −12 eV, or −17 for Y 4d and Al 3p. A shell may have gaps between its marks, so its centre is a mean and needn't be a level. Weight in a distant band can pull a mark far out, and the centre too.", "Densities of states are of both spins, and are converged to about 5%, except beside narrow peaks and in dips. Those at the Fermi level are averaged over about 0.1 eV, so beside a steep edge they take in its tail.", "The rest of the states lies in shells that aren't named, such as most elements' outer s, or in no orbital, as between the atoms. Most metals' empty p shells aren't projected on, so their neighbours' counts and shares take in part of that weight.", "The d shell of Y is wide enough to take in part of the neighbours' states, so its weight in the filled states and at the Fermi level can be too high."], "caution": "The crystal's structure or ground state is in some doubt; see the notes after the results.", "structure": {"cell": {"a": 4.169, "c": 11.263}, "sites": [["Y", "2a", 0, 0, 0], ["Ag", "2c", 0, 0.5, 0.25], ["Al", "2d", 0, 0.5, 0.75], ["Al", "4e", 0, 0, 0.3896]], "relaxed_in": "r²SCAN", "starting_structure": "a calculated one from the Materials Project"}, "values": {"filled_shells": {"Y 4d": {"electrons_per_atom": 2.2, "centre_eV": -2.1, "lower_mark_eV": -6.1, "upper_mark_eV": -0.4}, "Ag 4d": {"electrons_per_atom": 9.7, "centre_eV": -5.85, "lower_mark_eV": -6.6, "upper_mark_eV": -4.6}, "Al 3p": {"electrons_per_atom": 2.4, "centre_eV": -3.2, "lower_mark_eV": -7.0, "upper_mark_eV": -0.9}}, "states_at_the_fermi_level_per_eV_per_atom": 0.22, "mean_states_per_eV_per_atom_in_ranges_from_the_fermi_level": {"−1.5 to 0 eV": 0.41, "−0.3 to 0 eV": 0.22, "0 to 0.3 eV": 0.24, "0 to 1.5 eV": 0.32}, "shares_at_the_fermi_level_percent": {"Al 3p": 44, "Y 4d": 43, "Ag 4d": 4, "the rest": 9}, "states_at_the_fermi_level_per_eV_per_atom_of_its_element": {"Y 4d": 0.47, "Ag 4d": 0.042, "Al 3p": 0.16}}, "ground_state": {"method": "r²SCAN", "program": "our DFT code", "energy_above_hull_meV_per_atom": 28, "magnetic_order": "none"}, "notes_on_the_results": {"notes": ["Within 1.5 eV of the Fermi level the density of states, per eV and atom and averaged over about 0.1 eV, is highest (0.64) at +1.30 eV. Within 1.5 eV of the Fermi level it is lowest (0.15) at +0.75 eV.", "The remaining notes are on the crystal's structure and ground state.", "Another structure of this formula, one built by analogy with a form of CeAgAl₃, in space group I4mm, lies 22 meV per atom below the crystal."]}, "run_times": {"this_property": ["Our DFT code, r²SCAN single point with density of states (5 atoms, 9×9×9 k-mesh, 17×17×17 k-mesh for the density of states): 33 s on 4 vCPUs (AMD EPYC)."]}}